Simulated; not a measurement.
{"formula": "Hf3Te2", "space_group": "I4/mmm", "property": "lattice thermal conductivity", "of": {"temperature_K": 600}, "method": {"name": "the phonons' Boltzmann equation with three-phonon, four-phonon and isotope scattering but none by electrons, and wave-like tunnelling between branches, on forces from r²SCAN+rVV10", "program": "The DFT code, phono3py 4.13 and FourPhonon 1.3, with our own scripts for the force constants", "known_error": "In our test on six metals, against the lattice's part in published calculations that have the electrons' scattering, three came within 15% and three were about 2 to 4 times too high, and four carbides and nitrides that we checked for their high values were 4 to 9 times too high."}, "notes": ["The conductivity is a mean over directions, for the perfect lattice as it is at 0 K, whether or not that survives to this temperature.", "The force constants were fitted to the forces in 102 randomly displaced supercells, without the long-range forces of Born charges, which need a gap.", "Across weak bonds the value is the least sure: in three layered crystals, other random supercells moved it by 11 to 24%, and the ratio of the best direction to the worst by up to 37%.", "The strongest bonds set the cubic forces' share, which says little of a loosely held atom.", "The carriers' medians are weighted by the heat that each mode carries, and that of the free path needn't be the product of the other two. These medians follow whichever modes still carry the heat, so more scattering can raise them.", "The carriers' speed along a direction is only its part that way, and the figures that name no direction are of the mean.", "Branches are counted from the lowest at each wavevector.", "The phonons' mesh has 2,166 wavevectors, and a listed mode's share of the heat is that of all its equivalent wavevectors together. The modes nearest Γ also stand for the longer waves that the mesh misses, so their shares, and those of the lowest frequencies, depend on the mesh.", "Tunnelling between branches is in the conductivity, and is left out of the shares of the heat and of the medians. Tunnelling isn't calculated again for any figure in grains, with one isotope or without four-phonon scattering.", "The grains' walls are taken to scatter every phonon.", "The heat capacity and the diffusivity too are the vibrations' alone.", "The supercells' electrons are smeared by 0.2 eV, which weakens any anomaly that comes from the Fermi surface.", "Wavevectors q are in the reciprocal axes of the conventional cell.", "The values leave out spin–orbit coupling."], "caution": "Some of these results are doubtful; see the notes after them.", "structure": {"cell": {"a": 3.683, "c": 18.253}, "sites": [["Hf", "2a", 0, 0, 0], ["Hf", "4e", 0, 0, 0.4064], ["Te", "4e", 0, 0, 0.1657]], "relaxed_in": "r²SCAN+rVV10", "starting_structure": "a calculated one from the Materials Project"}, "values": {"conductivity_W_per_m_K": 3.9, "conductivity_by_axis_W_per_m_K": {"a": 5.6, "b": 5.6, "c": 0.66}, "isotopically_pure_conductivity_W_per_m_K": 4.0, "conductivity_in_100_nm_grains_W_per_m_K": 2.8, "lattice_thermal_diffusivity_mm2_per_s": 2.4, "isochoric_heat_capacity_MJ_per_m3_K": 1.66, "heat_carriers": {"median_free_path_nm": 19, "median_speed_km_per_s": 1.9, "median_lifetime_ps": 8.2, "percent_of_heat_capacity_that_carries_half_the_heat": 2.7}, "heat_carriers_along_the_best_direction": {"median_speed_km_per_s": 1.7, "median_lifetime_ps": 7.5, "percent_of_heat_capacity_that_carries_half_the_heat": 1.9}, "heat_carriers_along_the_worst_direction": {"median_speed_km_per_s": 1.1, "median_lifetime_ps": 110, "percent_of_heat_capacity_that_carries_half_the_heat": 0.06}, "frequency_below_which_heat_is_carried_cm-1": {"50%": 46, "90%": 116}, "percent_of_heat_by_frequency_cm-1": {"0 to 20": 18, "20 to 40": 26, "40 to 60": 15, "60 to 80": 12, "80 to 100": 13, "100 to 120": 6, "120 to 140": 3, "140 to 160": 4, "over 160": 2}, "percent_of_heat_by_branch": {"1": 21, "2": 27, "3": 23, "4": 4, "5": 7, "6": 6, "7 to 15": 12}, "modes_that_carry_the_most_heat": [{"branch": 3, "at": "q = (1/19, 0, 0)", "equivalent_wavevectors": 4, "frequency_cm-1": 18, "speed_km_per_s": 3.7, "lifetime_ps": 100, "percent_of_heat": 3.7}, {"branch": 3, "at": "q = (1/19, 0, 1/3)", "equivalent_wavevectors": 8, "frequency_cm-1": 21, "speed_km_per_s": 3.2, "lifetime_ps": 62, "percent_of_heat": 3.5}, {"branch": 2, "at": "q = (1/19, 1/19, 0)", "equivalent_wavevectors": 4, "frequency_cm-1": 12, "speed_km_per_s": 1.8, "lifetime_ps": 240, "percent_of_heat": 1.9}, {"branch": 2, "at": "q = (1/19, 0, 1/3)", "equivalent_wavevectors": 8, "frequency_cm-1": 16, "speed_km_per_s": 2.6, "lifetime_ps": 44, "percent_of_heat": 1.6}, {"branch": 2, "at": "q = (2/19, 1/19, 1/3)", "equivalent_wavevectors": 16, "frequency_cm-1": 25, "speed_km_per_s": 2.6, "lifetime_ps": 28, "percent_of_heat": 1.5}, {"branch": 1, "at": "q = (1/19, 0, 0)", "equivalent_wavevectors": 4, "frequency_cm-1": 8, "speed_km_per_s": 1.8, "lifetime_ps": 180, "percent_of_heat": 1.5}, {"branch": 1, "at": "q = (1/19, 1/19, 1/3)", "equivalent_wavevectors": 8, "frequency_cm-1": 15, "speed_km_per_s": 1.7, "lifetime_ps": 120, "percent_of_heat": 1.5}, {"branch": 1, "at": "q = (1/19, 0, 1/3)", "equivalent_wavevectors": 8, "frequency_cm-1": 13, "speed_km_per_s": 1.6, "lifetime_ps": 120, "percent_of_heat": 1.5}], "heat_capacity_weighted_anharmonic_linewidth_percent_of_frequency": 1.4, "cubic_forces_at_classical_thermal_displacements_percent_of_harmonic": 21, "four_phonon_percent_of_heat_carrying_phonons_scattering": 8, "tunnelling_percent_of_conductivity": 2}, "ground_state": {"method": "r²SCAN+rVV10", "program": "dft", "energy_above_hull_meV_per_atom": 0, "magnetic_order": "none"}, "notes_on_the_results": {"notes": ["Its phonons live so long that scattering by electrons, which is left out, may well dominate. So the conductivity may be several times too high, and fall too fast with temperature.", "In r²SCAN+rVV10 the crystal has no gap, or one of under 0.1 eV. Heat that electrons carry, which is most of a good metal's, is left out, and so is their scattering of phonons. In our test, InAs, InSb and black phosphorus, whose calculated gaps are under 0.1 eV, came within 13% of their measured conductivities. Cu, TiC and θ-TaN came within 15% of the lattice's part in published calculations that have that scattering, but W was 4 times as high. Al was about 2 to 3.5 times as high as published even without it.", "The conductivity would be 10% higher without four-phonon scattering, and 1% lower in the relaxation-time approximation.", "Our own correction for the longest sound waves, which phono3py's mesh samples poorly, gives 8% of the conductivity.", "A separate calculation of its harmonic spectrum, by frozen waves, found no imaginary mode at its own wavevectors."]}, "run_times": {"this_property": ["Drawing of randomly displaced supercells: 1 s on 4 vCPUs (Intel Xeon).", "r²SCAN+rVV10 single point, 106 runs: from 22 s (20 atoms, 36 k-points) to 5.4 min (30 atoms, 80 k-points) on 16 vCPUs, summing to 1.8 h.", "phono3py and FourPhonon, phonon Boltzmann transport with three-phonon scattering and randomly sampled four-phonon processes, after a fit of force constants to given forces (5 atoms, 2,166 three-phonon q-points): 4.7 min on 16 vCPUs (AMD EPYC).", "Together these used 30 vCPU-hours."]}}